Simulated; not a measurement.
{"formula": "Li8PbO6", "space_group": "R-3", "property": "orbital make-up of the electronic states", "method": {"name": "r²SCAN, with Löwdin's projections of the states", "program": "our DFT code", "known_error": "In our tests on 61 crystals, our DFT code and VASP agreed within 0.05 eV on a centre and 1 point on a share nine times in ten, but another choice of orbitals often changes a share by 10 to 60% of itself, and typically moves a centre by 0.1 eV, or by 0.3 for an early metal's d and 0.7 for a metal's p."}, "notes": ["Our DFT code projects the states on free atoms' orbitals, made orthogonal by Löwdin's method, and our own script averages over energy, so counts and shares are approximate.", "A shell's centre is the mean energy of the middle 80% of its filled states, over all its element's atoms, and its marks are the means around their 10% and 90% points. Its count includes its share of the bonds, so a formally empty shell has one too.", "What a shell has below the lowest energy that is counted, as in the 2s bands of N, O and F, is left out, so its count can be short.", "Energies are from the valence-band top, and states are counted down to −12 eV, or −17 for Pb 6s. A shell may have gaps between its marks, so its centre is a mean and needn't be a level. Weight in a distant band can pull a mark far out, and the centre too.", "The shares of the highest filled and the lowest empty state are means over any states that are degenerate with them. Those within 0.3 eV can differ, since a flatter band nearby can outweigh that state.", "The rest of the states lies in shells that aren't named, such as most elements' outer s, or in no orbital, as between the atoms. At the lowest empty state it is so large that the named shells are a poor description. Most metals' empty p shells aren't projected on, so their neighbours' counts and shares take in part of that weight.", "These states are calculated without spin–orbit coupling, which would split Pb 6p.", "The remaining notes are on the crystal's structure and ground state.", "The gap in r²SCAN is typically 20 to 30% too narrow, by our tests."], "values": {"filled_shells": {"Pb 6s": {"electrons_per_atom": 0.9, "centre_eV": -6.37, "lower_mark_eV": -6.5, "upper_mark_eV": -6.3}, "Pb 6p": {"electrons_per_atom": 1.0, "centre_eV": -2.87, "lower_mark_eV": -3.2, "upper_mark_eV": -2.2}, "O 2p": {"electrons_per_atom": 5.3, "centre_eV": -1.21, "lower_mark_eV": -3.0, "upper_mark_eV": -0.3}}, "shares_within_0.3_eV_of_the_valence_band_top_percent": {"O 2p": 97, "the rest": 3}, "shares_within_0.3_eV_of_the_conduction_band_bottom_percent": {"O 2p": 42, "Pb 6s": 25, "the rest": 34}, "shares_of_the_highest_filled_state_percent": {"O 2p": 98, "the rest": 2}, "shares_of_the_lowest_empty_state_percent": {"O 2p": 37, "Pb 6s": 22, "the rest": 41}}, "structure": {"cell": {"a": 5.521, "c": 15.626}, "sites": [["Li", "6c", 0, 0, 0.3491], ["Li", "18f", 0.0199, 0.3712, 0.8787], ["Pb", "3a", 0, 0, 0], ["O", "18f", 0.0083, 0.3559, 0.7507]], "relaxed_in": "r²SCAN", "starting_structure": "a measured one from the Crystallography Open Database"}, "ground_state": {"method": "r²SCAN", "program": "our DFT code", "energy_above_hull_meV_per_atom": 0, "magnetic_order": "none"}, "run_times": {"this_property": ["Our DFT code, r²SCAN single point with density of states (15 atoms, 6×6×6 k-mesh, 12×12×12 k-mesh for the density of states): 10 s on 16 vCPUs (AMD EPYC)."]}}